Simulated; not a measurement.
{"formula": "NiIrCuGa", "space_group": "F-43m", "property": "surface energy and work function", "of": {"face": "(1 1 1)", "terminations": ["half a plane of Ni, with Ga at 0.84 Å beneath it as cut", "half a plane of Ni, with Cu at 0.84 Å beneath it as cut"]}, "method": {"name": "r²SCAN on a slab", "program": "dft", "known_error": "In our r²SCAN tests, work functions were 0.2 eV too low on average and up to 0.7 (37 faces of 16 crystals), and five elements' mean surface energies within 21% of measurement; compounds' are untested."}, "notes": ["The slab has no spin, so any moment that Ni would take up at the face is left out.", "The surface stress is rough: in our test on one face of a metal, it went from 0.8 to 1.9 N/m with the mesh and the thickness.", "The cut leaves half of one plane on each side, and a face that ends in a whole plane can have very different values.", "The cut breaks 20.3 Cu–Ga (2.92 Å), 20.3 Ni–Ir (2.92 Å), 13.5 Ni–Cu (2.53 Å), 13.5 Ni–Ga (2.53 Å), 6.8 Ir–Cu (2.53 Å) and 6.8 Ir–Ga (2.53 Å) bonds per nm², for the two new faces together.", "The slab's two sides differ, so its energy and stress are their means, and any pair of numbers is in the order of the terminations.", "The slab is bare and stoichiometric. A learned potential (PET-OMat) chose its cut and starting positions, from which r²SCAN relaxed it, with its middle held. A reconstruction may have been missed, and no other thickness was tried.", "The values leave out spin–orbit coupling."], "structure": {"cell": {"a": 5.843}, "sites": [["Ni", "4a", 0, 0, 0], ["Ir", "4b", 0.5, 0.5, 0.5], ["Cu", "4c", 0.25, 0.25, 0.25], ["Ga", "4d", 0.75, 0.75, 0.75]], "relaxed_in": "r²SCAN", "starting_structure": "a calculated one from the Alexandria database", "slab": {"atoms": 40, "thickness_A": 16.9, "surface_cell": {"a": 4.13, "b": 7.16, "gamma": 90.0}}}, "values": {"mean_surface_energy_J_per_m2": 2.08, "work_function_eV": [4.67, 4.87], "mean_tensile_surface_stress_averaged_over_directions_N_per_m": 2.1, "outer_atoms_move_out_from_slab_middle_A": [{"Ni": -0.36}, {"Ni": -0.45}]}, "ground_state": {"method": "r²SCAN", "program": "dft", "energy_above_hull_meV_per_atom": 26, "magnetic_order": "none"}, "notes_on_the_results": {"notes": ["Another cut of this face gives 2.13 J/m², as the mean of its two sides."]}, "run_times": {"this_property": ["The learned potential PET-OMat, first guess at the structure, which DFT may not use (4 atoms): 7 s on 4 vCPUs (AMD EPYC).", "The learned potential PET-OMat, screening and relaxations of candidate slabs, 3 runs (at most 112 atoms): from 25 s (1 face) to 1.9 min (7 faces) on 16 vCPUs, summing to 3.2 min.", "r²SCAN relaxation in a fixed cell, 5 runs (cell with vacuum): from 31 s (28 atoms, 63 k-points, 4 steps) to 1.9 min (40 atoms, 54 k-points, 5 steps) on 16 vCPUs, summing to 4.6 min.", "r²SCAN single point, 6 runs: from 19 s (20 atoms, 196 k-points, cell with vacuum) to 3.1 min (40 atoms, 100 k-points, cell with vacuum) on 16 vCPUs, summing to 7.8 min.", "r²SCAN single point, 4 runs: from 55 s (4 atoms, 3,920 k-points) to 3.1 min (4 atoms, 4,480 k-points) on 4 vCPUs, summing to 7.6 min.", "Together these used 4.7 vCPU-hours.", "These runs were for 5 cuts of its faces together."]}}